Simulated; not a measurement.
{"series": "Permittivity and gap: perovskite SrTiO₃ with 2 M for Ti and 1 O vacancy in 4 formula units, in the lowest arrangement found, stress-free", "what_changes": "M", "about": "These values are gathered from the members' own records, and the series may have further members that aren't given here. A pair of members is compared in the methods that have both. The methods disagree on it if two put it in opposite orders, each by more than any stated margin, and it's otherwise too close to tell if one is within that margin. Signs are counted likewise. A percentage is null where the mean size is within the margin. Agreement between methods doesn't show that they're right.", "quantities": [{"quantity": "1000 over the mean static permittivity", "methods_and_checks": ["DFT in VASP at 0 K, in small ordered cells, from structures that the learned potential PET-MAD proposed. Each functional has its own relaxations. A ferroelectric cell's permittivity is that of one frozen domain. So a dopant or strain that makes it more polar can lower it here, and yet raise it at room temperature, by bringing the Curie point nearer. No such permittivity has a check against measurements. Of the checks against measurements that bear on such cells, r²SCAN+rVV10 passed 2 and missed 3, as the members' records say. It missed the check of changes with doping and alloying. A doped cell is one arrangement in one shape of cell, either of which can decide the sign of a change. Undoped SrTiO₃ is slightly ferroelectric here in r²SCAN+rVV10 and PBEsol, but not in the LDA, so a change that undoes this can raise its permittivity. The real crystal isn't polar even when cold, because of its ions' quantum motion, which is left out here."], "members": [{"member": "Al", "note": "As the cell repeats, its added Al atoms form endless rows of sites under 4 Å apart.", "r²SCAN+rVV10": 22.8, "PBEsol": 19.0, "LDA": 23.4}, {"member": "Er", "note": "As the cell repeats, its added Er atoms form endless rows of sites under 4 Å apart. By formal charges, its ions' shifts give a polarisation in µC/cm² of 2.6 in r²SCAN+rVV10, 2.4 in PBEsol and 2.5 in the LDA.", "r²SCAN+rVV10": 45.8, "PBEsol": 45.1, "LDA": 48.4}, {"member": "Ga", "note": "As the cell repeats, its added Ga atoms form endless rows of sites under 4 Å apart. By formal charges, its ions' shifts give a polarisation in µC/cm² of 5.4 in r²SCAN+rVV10, 6.2 in PBEsol and 6.4 in the LDA. Its own record lists a doubt.", "r²SCAN+rVV10": 19.7, "PBEsol": 15.4, "LDA": 24.0}, {"member": "In", "note": "As the cell repeats, its added In atoms form endless rows of sites under 4 Å apart. By formal charges, its ions' shifts give a polarisation in µC/cm² of 24.3 in r²SCAN+rVV10, 26.1 in PBEsol and 23 in the LDA. Its own record lists a doubt.", "r²SCAN+rVV10": 46.2, "PBEsol": 35.5, "LDA": 41.2}, {"member": "Sc", "note": "As the cell repeats, its added Sc atoms form endless rows of sites under 4 Å apart. By formal charges, its ions' shifts give a polarisation in µC/cm² of 16.3 in r²SCAN+rVV10, 18.6 in PBEsol and 16 in the LDA. Its own record lists a doubt.", "r²SCAN+rVV10": 36.3, "PBEsol": 33.5, "LDA": 33.1}, {"member": "Y", "note": "As the cell repeats, its added Y atoms form endless rows of sites under 4 Å apart. By formal charges, its ions' shifts give a polarisation in µC/cm² of 2.3 in r²SCAN+rVV10, 2.2 in PBEsol and 2.2 in the LDA.", "r²SCAN+rVV10": 48.5, "PBEsol": 46.2, "LDA": 50.1}], "agreement": {"margin": 0.5, "all methods": {"on_each_member's_sign": {"agree": 6, "disagree": 0}, "on_each_pair's_order": {"agree": 13, "disagree": 1, "too_close_to_tell": 1}}, "PBEsol against r²SCAN+rVV10": {"on_each_member's_sign": {"agree": 6, "disagree": 0}, "on_each_pair's_order": {"agree": 14, "disagree": 0, "too_close_to_tell": 1}, "mean_difference": -4.1, "mean_absolute_difference_as_percent_of_the_mean_size": 11.2, "mean_absolute_difference_in_changes_between_members_as_percent_of_their_mean_size": 25.5}, "LDA against r²SCAN+rVV10": {"on_each_member's_sign": {"agree": 6, "disagree": 0}, "on_each_pair's_order": {"agree": 13, "disagree": 1, "too_close_to_tell": 1}, "mean_difference": 0.15, "mean_absolute_difference_as_percent_of_the_mean_size": 7.9, "mean_absolute_difference_in_changes_between_members_as_percent_of_their_mean_size": 29.0}}}, {"quantity": "the permittivity between fields of ±1 MV/cm along the most polarisable axis", "methods_and_checks": ["DFT in VASP at 0 K, in small ordered cells, from structures that the learned potential PET-MAD proposed. Each functional has its own relaxations. Of the checks against measurements that bear on such cells, r²SCAN+rVV10 passed none and missed 1, as the members' records say. A doped cell is one arrangement in one shape of cell, either of which can decide the sign of a change."], "members": [{"member": "Al", "note": "As the cell repeats, its added Al atoms form endless rows of sites under 4 Å apart.", "r²SCAN+rVV10": 66.6, "PBEsol": 79.6, "LDA": 60.1}, {"member": "Er", "note": "As the cell repeats, its added Er atoms form endless rows of sites under 4 Å apart.", "r²SCAN+rVV10": 25.1, "PBEsol": 26.0, "LDA": 23.9}, {"member": "Ga", "note": "As the cell repeats, its added Ga atoms form endless rows of sites under 4 Å apart. Its own record lists a doubt.", "r²SCAN+rVV10": 71.6, "PBEsol": 92.1, "LDA": 62.2}, {"member": "In", "note": "As the cell repeats, its added In atoms form endless rows of sites under 4 Å apart. Its own record lists a doubt.", "r²SCAN+rVV10": 26.3, "PBEsol": 40.0, "LDA": 30.2}, {"member": "Sc", "note": "As the cell repeats, its added Sc atoms form endless rows of sites under 4 Å apart. Its own record lists a doubt.", "r²SCAN+rVV10": 28.7, "PBEsol": 32.9, "LDA": 30.6}, {"member": "Y", "note": "As the cell repeats, its added Y atoms form endless rows of sites under 4 Å apart.", "r²SCAN+rVV10": 24.0, "PBEsol": 25.3, "LDA": 23.2}], "agreement": {"margin": 1.9, "all methods": {"on_each_member's_sign": {"agree": 6, "disagree": 0}, "on_each_pair's_order": {"agree": 12, "disagree": 1, "too_close_to_tell": 2}}, "PBEsol against r²SCAN+rVV10": {"on_each_member's_sign": {"agree": 6, "disagree": 0}, "on_each_pair's_order": {"agree": 12, "disagree": 1, "too_close_to_tell": 2}, "mean_difference": 8.93, "mean_absolute_difference_as_percent_of_the_mean_size": 22.1, "mean_absolute_difference_in_changes_between_members_as_percent_of_their_mean_size": 39.5}, "LDA against r²SCAN+rVV10": {"on_each_member's_sign": {"agree": 6, "disagree": 0}, "on_each_pair's_order": {"agree": 12, "disagree": 0, "too_close_to_tell": 3}, "mean_difference": -2.02, "mean_absolute_difference_as_percent_of_the_mean_size": 9.8, "mean_absolute_difference_in_changes_between_members_as_percent_of_their_mean_size": 25.2}}}, {"quantity": "the gap, in eV", "methods_and_checks": ["DFT in VASP at 0 K, in small ordered cells, from structures that the learned potential PET-MAD proposed. Each functional has its own relaxations, but for the hybrids and any G₀W₀, which are on the r²SCAN+rVV10 structures. Of the checks against measurements that bear on such cells, HSE06 passed 1 and missed none, as the members' records say. A doped cell is one arrangement in one shape of cell, either of which can decide the sign of a change."], "members": [{"member": "Al", "note": "As the cell repeats, its added Al atoms form endless rows of sites under 4 Å apart.", "r²SCAN+rVV10": 2.51, "PBEsol": 2.17, "LDA": 2.19, "HSE06": 3.73, "dielectric-dependent hybrid": 4.07}, {"member": "Er", "note": "As the cell repeats, its added Er atoms form endless rows of sites under 4 Å apart.", "r²SCAN+rVV10": 2.89, "PBEsol": 2.56, "LDA": 2.5, "HSE06": 4.06, "dielectric-dependent hybrid": 4.57}, {"member": "Ga", "note": "As the cell repeats, its added Ga atoms form endless rows of sites under 4 Å apart. Its own record lists a doubt.", "r²SCAN+rVV10": 3.3, "PBEsol": 2.95, "LDA": 2.95, "HSE06": 4.52, "dielectric-dependent hybrid": 4.88}, {"member": "In", "note": "As the cell repeats, its added In atoms form endless rows of sites under 4 Å apart. Its own record lists a doubt.", "r²SCAN+rVV10": 3.2, "PBEsol": 2.73, "LDA": 2.92, "HSE06": 4.28, "dielectric-dependent hybrid": 4.75}, {"member": "Sc", "note": "As the cell repeats, its added Sc atoms form endless rows of sites under 4 Å apart. Its own record lists a doubt.", "r²SCAN+rVV10": 3.42, "PBEsol": 2.97, "LDA": 2.93, "HSE06": 4.62, "dielectric-dependent hybrid": 5.02}, {"member": "Y", "note": "As the cell repeats, its added Y atoms form endless rows of sites under 4 Å apart.", "r²SCAN+rVV10": 2.98, "PBEsol": 2.67, "LDA": 2.62, "HSE06": 4.14, "dielectric-dependent hybrid": 4.68}], "agreement": {"margin": 0.02, "all methods": {"on_each_member's_sign": {"agree": 6, "disagree": 0}, "on_each_pair's_order": {"agree": 13, "disagree": 0, "too_close_to_tell": 2}}, "PBEsol against r²SCAN+rVV10": {"on_each_member's_sign": {"agree": 6, "disagree": 0}, "on_each_pair's_order": {"agree": 14, "disagree": 0, "too_close_to_tell": 1}, "mean_difference": -0.375, "mean_absolute_difference_as_percent_of_the_mean_size": 12.3, "mean_absolute_difference_in_changes_between_members_as_percent_of_their_mean_size": 19.5}, "LDA against r²SCAN+rVV10": {"on_each_member's_sign": {"agree": 6, "disagree": 0}, "on_each_pair's_order": {"agree": 13, "disagree": 0, "too_close_to_tell": 2}, "mean_difference": -0.365, "mean_absolute_difference_as_percent_of_the_mean_size": 12.0, "mean_absolute_difference_in_changes_between_members_as_percent_of_their_mean_size": 21.2}, "HSE06 against r²SCAN+rVV10": {"on_each_member's_sign": {"agree": 6, "disagree": 0}, "on_each_pair's_order": {"agree": 15, "disagree": 0}, "mean_difference": 1.17, "mean_absolute_difference_as_percent_of_the_mean_size": 38.5, "mean_absolute_difference_in_changes_between_members_as_percent_of_their_mean_size": 15.2}, "dielectric-dependent hybrid against r²SCAN+rVV10": {"on_each_member's_sign": {"agree": 6, "disagree": 0}, "on_each_pair's_order": {"agree": 15, "disagree": 0}, "mean_difference": 1.61, "mean_absolute_difference_as_percent_of_the_mean_size": 52.8, "mean_absolute_difference_in_changes_between_members_as_percent_of_their_mean_size": 18.8}}}]}